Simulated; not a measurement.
{"formula": "Ni12Ga3Al", "space_group": "P4/mmm", "property": "magnetocrystalline anisotropy and orbital moments", "method": {"name": "r²SCAN with spin–orbit coupling, in the projected form, by second variation, summed by tetrahedra, without the spins' canting", "program": "dft", "known_error": "On 20 ferromagnetic metals in our tests, given their measured structures and orders, it had the measured easy direction for 16 and the anisotropy constant within a factor of two for 10, but another order can reverse its sign. r²SCAN has no unique form for spins that can tilt. On 60 random magnets with small cells, in the DFT code but with smearing, older PAW data and coarser k-meshes, the spin–orbit part in its multicollinear form, which we trust less, differed from the projected form's by a median of 21%, and had the other sign for 6."}, "notes": ["The anisotropy is for 0 K, and includes the dipolar energy. We haven't tested the orbital moments against measurements.", "An element's sites are numbered as they come in the structure.", "The remaining notes are on the crystal's structure and ground state.", "r²SCAN can give a metal moments that are too large, or that the real one lacks, and can choose the wrong order."], "caution": "Some of these results are doubtful; see the notes after them.", "structure": {"cell": {"a": 3.535, "c": 14.145}, "sites": [["Ni", "1a", 0, 0, 0], ["Ni", "1b", 0, 0, 0.5], ["Ni", "2g", 0, 0, 0.2504], ["Ni", "4i", 0, 0.5, 0.1252], ["Ni", "4i", 0, 0.5, 0.3757], ["Ga", "1c", 0.5, 0.5, 0], ["Ga", "2h", 0.5, 0.5, 0.2502], ["Al", "1d", 0.5, 0.5, 0.5]], "relaxed_in": "r²SCAN", "starting_structure": "a calculated one from the Alexandria database"}, "values": {"anisotropy_constant_MJ_per_m3": -0.0026, "anisotropy_energy_meV_per_magnetic_atom": -0.0002, "easy_plane_at_right_angles_to": "c", "direction_is_clear_of_the_k_point_error": false, "spin_magnetisation_T": 0.25, "orbital_moments_μB": {"spins along c": {"Ni1": 0.019, "Ni2": 0.018, "Ni3": 0.019, "Ni4": 0.022, "Ni5": 0.022}, "spins along a": {"Ni1": 0.022, "Ni2": 0.021, "Ni3": 0.023, "Ni4": 0.021, "Ni5": 0.02}}}, "ground_state": {"method": "r²SCAN", "program": "dft", "energy_above_hull_meV_per_atom": 0, "magnetic_order": "ferromagnetic"}, "notes_on_the_results": {"notes": ["Spin–orbit coupling is added to the collinear state by second variation. In r²SCAN the spin moments within atomic spheres are Ni1 0.38, Ni2 0.38, Ni3 0.37, Ni4 0.38, Ni5 0.38, Al −0.03 μB.", "The spins come out lying in the plane at right angles to c. Along c they cost 0.0002 meV per magnetic atom more, so K = −0.0026 MJ/m³, to within about 0.0174 from the k-points and how they are summed. K is too near its error, so which direction is easier isn't settled.", "In meV per magnetic atom, the energy along a less that along c is made of +0.0002 from spin–orbit coupling in second variation with smearing, −0.0004 from removing the smearing and +0.0000 from the dipolar fields between the atoms (without a sample's shape). Half the change in each element's spin–orbit energy is Ni +0.0003, Ga −0.0001, Al +0.0000. That splits what two elements cause together equally between them, and would add up to the first part if second order were exact. The shares leave out what removing the smearing adds, so they are at best a rough guide to which element causes the anisotropy.", "Orbital moments are means over a site's atoms, projected on orthogonalised (Löwdin) atomic orbitals, in second variation, and positive where parallel to the atom's spin.", "The anisotropy field 2|K|/M would be 0.0261 T, but no field, magnetic hardness or energy product is given as a value, since K's sign isn't settled.", "The dipolar part is summed over the spin density of the run without spin–orbit coupling. It leaves out each atom's field on itself, taking an atom to be all the points that lie nearest to it.", "In its projected form, r²SCAN sees the spin density only along the direction that is being tested, so a tilt of the spins away from that direction has no exchange field. Symmetry lets the spins cant when they lie along some of these directions. The projected form leaves out the energy of that canting, which can exceed the whole anisotropy, and reverse its sign.", "The finest k-mesh has 2,904 points. The directions' energies are summed on it by tetrahedra, which have no smearing but converge more slowly with the k-mesh. The density, the spin and orbital moments and the elements' shares have a Gaussian smearing of 0.1 eV. The PAW data and the cutoff, of 528 eV, are the defaults of the DFT code."]}, "run_times": {"this_property": ["r²SCAN single point (16 atoms, 363 k-points, spin-polarised): 18 s on 8 vCPUs (Intel Xeon).", "NumPy and SciPy, dipolar sum over the spin density: 5 s on 8 vCPUs (Intel Xeon).", "r²SCAN single point with force-theorem magnetic anisotropy, continued from the converged state (16 atoms, 363 k-points, 2,904-point k-mesh for the non-self-consistent bands, spin-polarised): 3.7 min on 8 vCPUs (Intel Xeon).", "Together these used 32 vCPU-minutes."]}}